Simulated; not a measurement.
{"formula": "Ru2Ir", "space_group": "C2/m", "property": "plasma frequency and Fermi velocity", "method": {"name": "r²SCAN", "program": "The DFT code and BoltzTraP2 26.3.1", "known_error": "In our tests on 28 metals, its plasma frequencies missed the measured ones by 13% in the median and were mostly too high, most of all in the magnets Fe and FeSn, at 1.7 and 2.6 times the measured."}, "notes": ["BoltzTraP2 interpolated the bands from 6282 irreducible k-points. The sums over the Fermi surface are at 300 K, without spin–orbit coupling. The plasma frequency is Drude's, unscreened. All electrons are taken to have one mean free path λ, which isn't calculated. Correlations that make electrons heavier are left out."], "caution": "The crystal's structure or ground state is in some doubt; see the notes after the results.", "structure": {"cell": {"a": 9.799, "b": 2.713, "c": 6.373, "beta": 103.66}, "sites": [["Ru", "4i", 0.1405, 0, 0.0284], ["Ru", "4i", 0.1955, 0, 0.6409], ["Ir", "4i", 0.4718, 0, 0.6956]], "relaxed_in": "r²SCAN", "starting_structure": "a calculated one from the Alexandria database"}, "values": {"plasma_frequency_eV": 7.94, "rms_fermi_velocity_1e5_m_per_s": 6.64, "resistivity_times_mean_free_path_1e-16_ohm_m2": 5.39, "lowest_plasma_frequency_eV": 7.19, "highest_plasma_frequency_eV": 8.37, "resistivity_times_mean_free_path_along_best_axis_1e-16_ohm_m2": 4.56, "resistivity_times_mean_free_path_along_worst_axis_1e-16_ohm_m2": 6.93}, "ground_state": {"method": "r²SCAN", "program": "dft", "energy_above_hull_meV_per_atom": 5, "magnetic_order": "none"}, "notes_on_the_results": {"notes": ["The plasma frequency is 8.37 eV at 6° from [10−1], 8.20 along b and 7.19 at 22° from the normal to the ab plane, with a root mean square of 7.94. On their own k-mesh, these sums have 0.75 states per eV and atom at the Fermi level.", "The resistivity times λ is 4.56 × 10⁻¹⁶ Ω m² at 5° from [10−1], 5.19 along b and 6.93 at 24° from the normal to the ab plane, with a harmonic mean of 5.39.", "The remaining notes are on the crystal's structure and ground state.", "The crystal lies 5 meV per atom above another structure of this formula, one from Alexandria in space group Cmcm."]}, "run_times": {"this_property": ["r²SCAN single point with band energies (6 atoms, 540 k-points, bands at 262 k-points): 20 s on 4 vCPUs (Intel Xeon).", "r²SCAN single point with band energies, 11 runs (6 atoms, 540 k-points): from 10 s (bands at 760 k-points) to 16 s (bands at 1,256 k-points) on 16 vCPUs (Intel Xeon), summing to 2.3 min.", "BoltzTraP2, band interpolation and Boltzmann transport, 3 runs (6 atoms, 12 bands): from 10 s (760 irreducible k-points) to 21 s (1,926 irreducible k-points) on 4 vCPUs (AMD EPYC), summing to 42 s.", "BoltzTraP2, band interpolation and Boltzmann transport (6 atoms, 12 bands, 6,282 irreducible k-points): 1.9 min on 32 vCPUs (AMD EPYC).", "Together these used 1.7 vCPU-hours."]}}